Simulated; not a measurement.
{"formula": "La3AlO6", "space_group": "Cmc2_1", "property": "point defect", "of": {"defect": "Zr on La's site", "site": ["La", "8b", 0.1929, 0.3924, 0.0357]}, "method": {"name": "r²SCAN supercell at one k-point, searched from several starting structures in PBEsol, corrected for its size, and set against HSE06's band edges", "program": "VASP 6.6.1, with our DFT code for the band edges and the permittivity, and pydefect 0.10.1 for the correction", "known_error": "Twenty donors' levels were 0.15 eV from measured ones on average, but the seven deeper than 0.1 eV were 0.4 off and the worst 1.4; formation energies were 0.5 eV off for Schottky and Frenkel pairs, nearly all in halides, and a like calculation of neutral oxygen vacancies was 0.8 eV off."}, "notes": ["The remaining notes are on the crystal's structure and ground state.", "The gap in r²SCAN is typically 20 to 30% too narrow, by our tests."], "caution": "Some of these results are doubtful; see the notes after them.", "structure": {"cell": {"a": 9.367, "b": 11.782, "c": 5.637}, "sites": [["La", "4a", 0, 0.1062, 0], ["La", "8b", 0.1929, 0.3924, 0.0357], ["Al", "4a", 0, 0.307, 0.5763], ["O", "4a", 0, 0.2875, 0.2642], ["O", "4a", 0, 0.4487, 0.6876], ["O", "8b", 0.147, 0.2418, 0.726], ["O", "8b", 0.159, 0.0107, 0.2715]], "relaxed_in": "r²SCAN", "starting_structure": "a calculated one from the Materials Project"}, "values": {"host_band_gap_eV": 5.8, "stable_charges": [1, 0, -1], "transition_levels": [{"charges": "+1/0", "above_valence_band_eV": 4.95, "below_conduction_band_eV": 0.85}, {"charges": "0/-1", "above_valence_band_eV": 4.96, "below_conduction_band_eV": 0.84}], "formation_energy_with_fermi_level_at_valence_band_top_eV": {"+1": -2.95, "0": 2.0, "-1": 6.96}, "formation_energy_with_fermi_level_in_mid_gap_eV": -0.05, "growth_for_these_energies": {"favours_the_defect": "most", "chemical_potentials_from_elements_at_0_K_eV": {"Zr": -0.64, "La": -0.92}, "in_equilibrium_with": ["the phases into which the crystal would decompose, in its place", "solid La₂O₃ from the Materials Project", "solid LaAlO₃ from the Materials Project", "solid ZrAl₂ from the Materials Project", "solid La₂Zr₂O₇ from the Materials Project"]}, "unpaired_electrons": {"+1": 0, "0": 1, "-1": 0}, "capture_of_a_carrier": {"charge_before": 0, "captures": "hole", "zero_phonon_line_eV": 4.95, "relaxation_energy_eV": 1.13, "mean_phonon_energy_meV": 57, "huang_rhys_factor": 19.9, "classical_barrier_to_nonradiative_capture_eV": 3.25, "emission_peak_if_radiative_eV": 3.83, "emission_width_at_300_K_eV": 0.67}}, "ground_state": {"method": "r²SCAN", "program": "our DFT code", "energy_above_hull_meV_per_atom": 23, "magnetic_order": "none"}, "notes_on_the_results": {"notes": ["Charges from +1 to −1 were calculated, in a supercell of 80 atoms whose images lie 10.9 Å apart. There, at one mean-value k-point, away from Γ, VASP relaxed 14 defect structures with PBEsol, and then, with r²SCAN, the best at each charge that the defect held. A relaxation stops, often at its first step in the second functional, once it is predicted to gain under 4 meV more in the first or 8 meV in the second, and that gain is counted. One that runs out of steps may have up to 50 meV left. The size correction (after Kumagai and Oba) uses a static permittivity of 16.1 to 18.8 by axis. Of two sites it is on the one that is lowest at a charge of +1, by 0.19 eV in PBEsol. Its other charges were started only there, and on another site its levels may differ.", "Aligned by the mean electrostatic potential, HSE06's valence-band top lies 0.68 eV below r²SCAN's, and its conduction-band bottom 0.38 eV above r²SCAN's, whose gap is 4.73 eV with the supercell's settings. Unless it is said below, a deep level stays put while those edges move, so its depth changes by that edge's shift.", "At a charge of +1, it has 6 O at 2.06 to 2.39 Å, where La had 7 O at 2.33 to 2.75 Å (of which 1 O is now 3.34 Å away), and lies 0.3 Å off the site. At a charge of 0, with one unpaired electron and 82% of the atoms' spin on one Zr, it has 6 O at 2.07 to 2.54 Å, where La had 7 O at 2.33 to 2.75 Å (of which 1 O is now 3.52 Å away), and lies 0.4 Å off the site. At a charge of −1, it has 4 O at 2.04 to 2.15 Å, where La had 7 O at 2.33 to 2.75 Å (of which 3 O are now 3.47 to 3.84 Å away), and lies 0.8 Å off the site, and one O atom has moved 0.7 Å away from the defect's site.", "These energies put the crystal 23 meV per atom above its competing phases of other formulas, which is within the functional's error, so it is taken as level with them, which narrows the chemical potentials' range or fixes them.", "At a charge of 0 the defect can capture a hole from the valence-band top, which frees 4.95 eV. The atoms then move, by 2.8 amu^½ Å in mass-weighted distance, and give 1.13 eV to phonons, so the emission peaks at 3.83 eV. Of that relaxation, 0.35 eV is the correction for the cell's size, mostly for the ions' polarisation beyond it. The motion and its forces are only those within the cell. By the forces that set off that motion, the phonons' mean energy is 57 meV, and so the Huang–Rhys factor is 20. That makes the band 0.60 eV wide at half its height in the cold, and 0.67 eV at 300 K. The two states' parabolas cross 3.2 eV up, which is the classical barrier to capture without light. Any error in HSE06's gap passes into these energies. Stiff modes rule the phonons' mean energy, so the Huang–Rhys factor is a lower bound. This isn't the light of a transition within Zr's own d or f shells, which wasn't calculated. The hole is taken from its band's edge, though by this method it first traps itself in this crystal, by at least 0.56 eV, which would lower the zero-phonon line by as much. In our tests in GaN, this method's emission peaks were 0.15 to 0.9 eV too low.", "Where Zr has a partly filled d or f shell, its levels are less sure, since r²SCAN misplaces such a shell. Much of the conduction-band bottom lies on La, whose 4f levels r²SCAN misplaces, so the defect's levels are less sure than usual.", "O₂ is taken as no richer than at 1000 K and 1 bar, and all else is at 0 K. With the Fermi level less than 2.95 eV above the valence-band top its energy is below zero, so it would form until it had pushed the Fermi level back.", "The charge 0 is stable by only 0.01 eV, which is within this method's error, so it may not be stable at all. Each charge's spin was chosen at a k-point that splits degenerate levels, and in PBEsol unless another came close there, so a higher one may be the true one. Only the nearest neighbours are listed, so longer bonds may be left out. HSE06 often makes so wide a gap too narrow, by a few tenths of an eV or, in the widest, by over 2 eV, so levels may lie further from one edge or both than is given, and one just inside the true gap may be missed. The edges' error also passes into the formation energies of charged states, and of those with a shallow or localised carrier."]}, "run_times": {"this_property": ["Our DFT code, r²SCAN single point (20 atoms, 32 k-points): 15 s on 4 vCPUs (AMD EPYC).", "Our DFT code, HSE06 single point (20 atoms, 16 k-points): 80 s on 16 vCPUs (AMD EPYC).", "Our DFT code, r²SCAN single point with band energies (20 atoms, 54 k-points, bands at 4 k-points): 22 s on 4 vCPUs (AMD EPYC).", "Our DFT code, r²SCAN DFPT Γ-point phonons, permittivity and Born charges with their ground state (20 atoms, 32 k-points, further k-points of its own for the field's response): 48 s on 16 vCPUs (AMD EPYC).", "pydefect, finite-size charge corrections, 16 runs: 2 to 3 s each on 4 vCPUs (AMD EPYC), summing to 37 s.", "Its runs, timed or not, include those on the perfect crystal, and any on an element, but not those behind its hull of competing phases."]}}